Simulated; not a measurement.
{"formula": "CaAg2Sn2", "space_group": "I4/mmm", "property": "Bader charges", "method": {"name": "r²SCAN, with Bader's analysis of the density", "program": "our DFT code", "known_error": "In our tests on over 100 crystals, our DFT code's and VASP's mean charges of an element differed by 0.01 e in the median, and by about 0.3 e at most, in perchlorates, where our DFT code's match a calculation with all the electrons."}, "notes": ["A Bader charge is not an oxidation state: in a salt it's usually smaller, and in an alloy it also counts how the atoms share the space.", "Our own script averages the atoms' charges, and gives any maximum of the density on a bond between two like atoms of a non-metal or metalloid to those atoms.", "Electrons between the atoms, as in an electride, count as an atom's unless the density has a maximum there.", "The values leave out spin–orbit coupling.", "The remaining notes are on the crystal's structure and ground state.", "r²SCAN puts grey tin, the reference for Sn, about 0.1 eV per atom too far below white tin, the metal (against the real difference in Mehl et al., arXiv:2010.07168). So a metal's formation energy can be about 0.1 eV too high for each Sn atom, as our fit to measured intermetallics also finds, with a wide scatter. That changes its energy above the hull only where elemental Sn is a competing phase."], "caution": "The crystal's structure or ground state is in some doubt; see the notes after the results.", "structure": {"cell": {"a": 4.535, "c": 11.911}, "sites": [["Ca", "2a", 0, 0, 0], ["Ag", "4d", 0, 0.5, 0.25], ["Sn", "4e", 0, 0, 0.3839]], "relaxed_in": "r²SCAN", "starting_structure": "a calculated one from the Alexandria database"}, "values": {"mean_charges_e": {"Ca": 1.44, "Ag": -0.35, "Sn": -0.37}, "mean_basin_volumes_Å3": {"Ca": 16.2, "Ag": 23.3, "Sn": 29.8}}, "ground_state": {"method": "r²SCAN", "program": "our DFT code", "energy_above_hull_meV_per_atom": 40, "magnetic_order": "none"}, "notes_on_the_results": {"notes": ["The remaining notes are on the crystal's structure and ground state.", "Learned potentials relaxed some other structures of this formula and put them higher, and DFT didn't calculate them, so one may still be lower."]}, "run_times": {"this_property": ["Our DFT code, r²SCAN single point with Bader charges (5 atoms, 864 k-points): 18 s on 4 vCPUs (AMD EPYC)."]}}